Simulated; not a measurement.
{"property": "how strain changes a hop's barrier", "host": "α-quartz", "formula": "SiO2", "defect": "an interstitial Li", "symbol": "Li_i", "method": "Plane-wave PAW DFT, in a supercell of 144 sites with one k-point away from Γ, Gaussian smearing of 0.01 eV and no symmetry, at 0 K and without vibrations, dispersion or spin–orbit coupling. The starts are the lowest form and the highest saddle of the lowest path for long-range travel that a search with elastic bands had found in r²SCAN, without strain and with an older build. r²SCAN relaxed the atoms to 0.005 eV/Å without strain, and to 0.01 at each strain of the series. The saddle, to twice those forces, came from a minimum-mode search that tested its curvature and order once but not its ends, and was mostly followed by relaxations across that mode and our own Newton steps along it. HSE06 and PBEsol each moved the atoms again, without strain. Each method has its own lattice and elastic constants, and its cutoff's middle is 570 eV in r²SCAN, 510 eV in HSE06 and 510 eV in PBEsol. Each relaxed cell was searched for lower electronic states. A strained one starts from the unstrained structure and magnetic order, so another form may come lower under strain. Dipoles come from the stress less the perfect supercell's, averaged over the defect's own symmetry. Charged formation energies have Kumagai and Oba's correction, with r²SCAN's static permittivity and its slope in the strain. Their dipoles take the band edge's own slope, in place of the program's estimated offset. A barrier is a plain difference of energies.", "known_error": "This kind missed its check against measurements. The main methods missed five measured migration volumes, all small, by 93% of their mean size on average. Only one was in a host with a gap, germanium, where r²SCAN has the right sign but over twice the size. No saddle's anisotropy was checked. A migration volume can depend on the supercell's size, mostly in oxides and Ge. In r²SCAN a larger supercell changed 13 of 77 migration volumes by over 10% and 0.5 Å³, with a median of 19% among those. Ten of them were among the 32 in oxides, and two among the five in Ge.", "definitions": "Strain and stress are positive in tension. The conventional cell's a lies along x and its b in the plane of x and y, and tensors are listed as xx, yy, zz, yz, xz and xy. The elastic dipole is minus the formation energy's slope in the strain, with the atoms' chemical potentials fixed. The relaxation volume is that energy's slope in the pressure, where 1 Å³ is 6.24 meV/GPa. It's the crystal's change of volume at a fixed number of sites. An atom's listed neighbours are only its nearest, and may leave out bonds that are over about a tenth longer. A charged defect's values depend on where its electrons go, and have the Fermi level tied to the valence band's top unless they name the conduction band. Where a strain splits either edge, dipoles and slopes take its mean. The barrier is the saddle's energy over the lowest form's, which needn't lie beside it, and leaves out the defect's formation. The migration dipole is the saddle's less the mean over the lowest form's orientations, and a positive migration volume means that pressure raises the barrier. Under biaxial strain the crystal is a film on the named plane with a free face, and under uniaxial stress a bar along the named direction with free sides, both by linear elasticity. Slopes are for the printed orientation under each equivalent plane or direction. The series takes at each sign the one that lowers the energy most, as if the defect could turn, and does so for the form and the saddle separately, so it gives the easiest copy of this hop, which needn't be enough for long-range travel. The barrier's slopes hold only while a strain splits the lowest form's orientations by less than kT.", "notes": ["In this host relaxation volumes, and the slopes that follow from them, can depend on the supercell's size. In r²SCAN a larger supercell changed 5 of 14 tested states' relaxation volumes in this host by 12 to 26%.", "This charge needn't be the stable one at a given Fermi level.", "Without strain, one such path runs only along one line, or any equivalent one, and the search found none as low that spreads further."], "host_crystal": {"space_group": "P3_221", "a_b_c_Å": {"r²SCAN": [4.919, 4.919, 5.416], "HSE06": [4.982, 4.982, 5.467], "PBEsol": [4.949, 4.949, 5.441]}, "volume_per_atom_Å3": {"r²SCAN": 12.61, "HSE06": 13.06, "PBEsol": 12.82}, "bulk_modulus_GPa": {"r²SCAN": 38, "HSE06": 32, "PBEsol": 31}, "elastic_constants_in_r²SCAN_GPa": {"C11": 86, "C12": 9, "C13": 12, "C14": 18, "C24": -18, "C33": 106, "C44": 59, "C56": 18, "C66": 39}, "band_gap_eV": {"r²SCAN": 6.61, "HSE06": 7.7, "PBEsol": 5.73}, "gap_under_pressure_meV_per_GPa": {"r²SCAN": 93.1, "HSE06": 105.0, "PBEsol": 78.1}}, "lowest_form": {"charge": 1, "net_spin_μB": 0, "structure_in_r²SCAN": {"point_group_within_0.1_Å": "2", "in_words": "One Li lies between the sites, with 4 O at 1.94 to 1.96 Å and 2 Si at 2.54 to 2.58 Å.", "nearest_atoms_Å": ["Li 0.00 0.00 0.00", "O -1.67 0.74 0.64", "O 0.19 1.82 -0.64", "O 0.19 -1.63 -1.07", "O 1.32 -0.98 1.07", "Si -1.27 2.20 0.00", "Si 1.29 -2.23 0.00"]}, "Bader_charges_and_volumes_in_r²SCAN": "Li +0.90 e and 3.1 Å³; the perfect host's O -1.68 e and 17.6 Å³; the perfect host's Si +3.37 e and 2.7 Å³", "elastic_dipole_eV": {"r²SCAN": [1.0, 1.8, 0.4, -0.2, -0.3, -0.7], "HSE06": [0.7, 1.7, 0.0, -0.3, -0.5, -0.9], "PBEsol": [0.8, 1.6, 0.3, -0.2, -0.3, -0.6]}, "relaxation_volume_Å3": {"r²SCAN": 4.9, "HSE06": 4.4, "PBEsol": 4.9}, "relaxation_volume_with_the_Fermi_level_at_the_conduction_band_Å3": {"r²SCAN": 19.8, "HSE06": 21.2, "PBEsol": 17.4}}, "saddle": {"charge": 1, "net_spin_μB": 0, "structure_in_r²SCAN": {"point_group_within_0.1_Å": "2", "in_words": "One Li lies between the sites, with 2 O at 1.91 Å, 2 O at 2.13 to 2.16 Å and 2 Si at 2.56 to 2.58 Å.", "nearest_atoms_Å": ["Li 0.00 0.00 0.00", "O 0.42 1.85 0.23", "O 0.39 -1.85 -0.22", "O -1.40 0.64 1.48", "O -1.45 -0.66 -1.46", "Si -1.02 2.15 0.96", "Si -1.05 -2.16 -0.94"]}, "Bader_charges_and_volumes_in_r²SCAN": "Li +0.91 e and 3.3 Å³", "elastic_dipole_eV": {"r²SCAN": [0.3, 2.9, -0.3, 0.3, 0.0, 0.0], "HSE06": [0.1, 2.4, -0.9, -0.3, 0.0, 0.0], "PBEsol": [0.2, 2.4, -0.4, 0.2, 0.0, 0.0]}, "relaxation_volume_Å3": {"r²SCAN": 4.5, "HSE06": 3.2, "PBEsol": 4.4}, "relaxation_volume_with_the_Fermi_level_at_the_conduction_band_Å3": {"r²SCAN": 19.4, "HSE06": 20.0, "PBEsol": 16.9}}, "hop": {"largest_moves_between_its_ends": "Li by (0.0, 0.2, -1.8) Å", "barrier_eV": {"r²SCAN": 0.13, "HSE06": 0.15, "PBEsol": 0.12}, "migration_dipole_eV": {"r²SCAN": [-1.1, 1.5, -0.7, 0.3, 0.0, 0.0], "HSE06": [-1.1, 1.2, -0.9, -0.3, 0.0, 0.0], "PBEsol": [-1.0, 1.2, -0.7, 0.2, 0.0, 0.0]}, "migration_volume_Å3": {"r²SCAN": -0.3, "HSE06": -1.2, "PBEsol": -0.5}, "slopes_of_the_barrier": {"meV_per_%_of_biaxial_strain": {"(0 0 1)": {"r²SCAN": -5, "HSE06": -2, "PBEsol": -3}}, "meV_per_%_of_strain_under_uniaxial_stress": {"[1 0 0]": {"r²SCAN": 14, "HSE06": 10, "PBEsol": 12}, "[1 1 0], [0 1 0]": {"r²SCAN": -10, "HSE06": -6, "PBEsol": -8}}}, "classical_rates_with_an_assumed_prefactor_of_1e13_per_s": {"at_400_°C": "A method's barrier is under 3 kT, so such a rate doesn't apply."}}, "agreement_of_the_methods": "Each of the defect's volumes and slopes has 3 methods. Of the 7 that aren't close to zero, they agree on every sign, and their range is a median 27% of the largest size.", "series_in_r²SCAN": {"hydrostatic_pressure": {"volume_change_%": [-1.5, 0.0, 1.5], "pressure_GPa": [0.59, 0.0, -0.55], "lowest_form": {"mean_distance_from_Li_to_its_4_nearest_O_Å": [1.946, 1.95, 1.954]}, "saddle": {"mean_distance_from_Li_to_its_2_nearest_O_Å": [1.905, 1.908, 1.911]}, "barrier_eV": [0.131, 0.131, 0.133]}, "biaxial_strain_on_(0 0 1)": {"strain_%": [-2.0, -1.0, 0.0, 1.0, 2.0], "stress_GPa": [-2.01, -0.96, 0.0, 0.89, 1.7], "volume_change_per_unit_strain": 1.77, "lowest_form": {"mean_distance_from_Li_to_its_4_nearest_O_Å": [1.935, 1.943, 1.95, 1.956, 1.963]}, "saddle": {"mean_distance_from_Li_to_its_2_nearest_O_Å": [1.893, 1.901, 1.908, 1.915, 1.921]}, "barrier_eV": [0.144, 0.137, 0.131, 0.126, 0.122]}, "uniaxial_stress_along_[1 0 0]_unless_another_is_named": {"strain_%": [-1.0, 0.0, 1.0], "stress_GPa": [-0.77, 0.0, 0.77], "volume_change_per_unit_strain": 0.74, "lowest_form": {"direction": ["[1 0 0]", null, "[0 1 0]"], "mean_distance_from_Li_to_its_4_nearest_O_Å": [1.95, 1.95, 1.958]}, "saddle": {"direction": ["[1 0 0]", null, "[1 1 0]"], "mean_distance_from_Li_to_its_2_nearest_O_Å": [1.911, 1.908, 1.913]}, "barrier_eV": [0.121, 0.131, 0.131]}}, "run_times": ["r²SCAN relaxation and search for lower states of the perfect supercell, in the DFT code (144 atoms): 97 s on 8 vCPUs (AMD EPYC).", "r²SCAN relaxation and search for lower states, in the DFT code (145 atoms): 99 s on 8 vCPUs (AMD EPYC).", "r²SCAN relaxations and searches for lower states under strain of the perfect supercell, in the DFT code, 5 runs (144 atoms): 147 to 279 s each on 8 vCPUs (AMD EPYC).", "r²SCAN relaxations and searches for lower states under strain, in the DFT code (145 atoms): 660 s on 8 vCPUs (AMD EPYC).", "r²SCAN saddle search and search for lower states, in the DFT code (145 atoms): 361 s on 8 vCPUs (AMD EPYC).", "r²SCAN saddle searches and searches for lower states under strain, in the DFT code (145 atoms): 676 s on 8 vCPUs (AMD EPYC).", "HSE06 relaxation and search for lower states of the perfect supercell, in the DFT code (144 atoms): 24 s on one H200.", "HSE06 relaxation and search for lower states, in the DFT code (145 atoms): 24 s on one H200.", "HSE06 saddle search and search for lower states, in the DFT code (145 atoms): 25 s on one H200.", "PBEsol relaxation and search for lower states of the perfect supercell, in the DFT code (144 atoms): 44 s on 8 vCPUs (AMD EPYC).", "PBEsol relaxation and search for lower states, in the DFT code (145 atoms): 55 s on 8 vCPUs (AMD EPYC).", "PBEsol saddle search and search for lower states, in the DFT code (145 atoms): 84 s on 8 vCPUs (AMD EPYC)."]}